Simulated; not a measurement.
{"formula": "Sr2Pt4Si2As", "space_group": "I-4m2", "property": "relaxed structure and formation energy", "method": {"name": "r²SCAN", "program": "our DFT code", "known_error": "On alloys and other crystals with few anions or none in our tests, it missed measured formation enthalpies by 0.05 eV per atom and volumes by 1.5% on average. Its competing phases and elements may have used any of our builds. Put on one zero, their energies agreed within 0.13 meV per atom in nine of ten, but about one magnetic run in fifty ended in another state."}, "notes": ["A learned potential took the relaxation's first steps, and DFT finished it. No distortion of lower symmetry was looked for, except any that an order of spins or orbitals brings, so the crystal may be unstable against one.", "The values with spin–orbit coupling rest on a further run, with no atom moved. All the others leave it out. In our tests on six compounds, our DFT code and VASP differed by 0.01 eV per atom on average in the coupling's effect on the formation energy.", "The hull is built from a list of measured and predicted phases of these elements, in the same method. Most of those were relaxed by a learned potential and then loosely by DFT, which in a few left the potential's cell as it was.", "In our tests the cohesive energies of 22 transition metals missed by 0.4 eV per atom on average, and a compound carries its elements' errors in proportion.", "The states at the Fermi level are averaged over about 0.1 eV.", "A label such as Pt1 counts that element's sites, in the structure's order.", "Our list of phases has no other structure of this formula, so none was compared."], "values": {"formation_energy_eV_per_atom": -0.967, "energy_above_hull_meV_per_atom": 60, "cohesive_energy_eV_per_atom": 5.25, "band_gap_eV": 0.0, "states_at_fermi_level_per_eV_per_atom": 0.33, "unenhanced_sommerfeld_coefficient_mJ_per_K2_per_mol_of_atoms": 0.78, "density_g_per_cm3": 10.09, "volume_Å3_per_atom": 19.87, "magnetic_order": "none", "formation_energy_with_spin_orbit_eV_per_atom": -0.937, "band_gap_with_spin_orbit_eV": 0.0, "states_at_fermi_level_with_spin_orbit_per_eV_per_atom": 0.32, "dimensions_of_bonding": 3, "is_polar": false, "nearest_neighbours_Å": {"Pt–Si": 2.32, "Pt–As": 2.47, "Sr–Pt": 3.18}, "neighbours": {"Sr": "9 Pt at 3.18 to 3.67 Å, 2 As at 3.18 Å and 4 Si at 3.23 Å", "Pt1": "1 Si at 2.32 Å, 2 As at 2.47 Å and 5 Sr (4 at 3.18 and 1 at 3.67 Å)", "Pt2": "4 Si (2 at 2.50 and 2 at 2.57 Å), 4 Pt at 2.99 Å and 4 Sr (2 at 3.33 and 2 at 3.43 Å)", "Si": "5 Pt (1 at 2.32, 2 at 2.50 and 2 at 2.57 Å), 1 Si at 2.81 Å and 4 Sr at 3.23 Å", "As": "4 Pt at 2.47 Å and 4 Sr at 3.18 Å"}, "lowest_mixture_of_other_formulas": [{"formula": "Sr2Pt7Si4", "space_group": "Pnma", "share_of_atoms": 0.481, "formation_energy_eV_per_atom": -0.942, "structure_is_by_analogy": true}, {"formula": "SrPtAs", "space_group": "I4_1md", "share_of_atoms": 0.333, "formation_energy_eV_per_atom": -1.164, "structure_is_from": "Alexandria"}, {"formula": "SrPt2Si2", "space_group": "C2/c", "share_of_atoms": 0.185, "formation_energy_eV_per_atom": -1.004, "structure_is_from": "our own calculations"}], "energy_above_that_mixture_meV_per_atom": 60}, "structure": {"cell": {"a": 4.224, "c": 20.053}, "sites": [["Sr", "4e", 0, 0, 0.1314], ["Pt", "4e", 0, 0, 0.3143], ["Pt", "4f", 0, 0.5, 0.5031], ["Si", "4e", 0, 0, 0.4298], ["As", "2c", 0, 0.5, 0.25]], "relaxed_in": "r²SCAN", "before_relaxation": {"source": "a calculated one, made by putting other elements into a structure from the Materials Project or the Crystallography Open Database and relaxing it with the learned potential PET-OMat", "space_group": "I-4m2", "cell": {"a": 4.304, "c": 19.867}, "sites": [["Sr", "4e", 0, 0, 0.13], ["Pt", "4e", 0, 0, 0.3134], ["Pt", "4f", 0, 0.5, 0.5025], ["Si", "4e", 0, 0, 0.4314], ["As", "2c", 0, 0.5, 0.25]]}}, "notes_on_the_results": {"notes": ["The formation energy is relative to fcc Sr (ferromagnetic in r²SCAN, unlike the real metal; the moments lower that metal by about 8 meV per Sr atom), fcc Pt, diamond Si and black As (not its usual form).", "No lower state came from starting with parallel or opposed spins. The first, coarse run had moments, which died in the relaxation."]}, "run_times": {"relaxation_and_ground_state": ["The learned potential PET-MAD, first guess at the structure, which DFT may not use (9 atoms): 15 s on 4 vCPUs (AMD EPYC).", "Our DFT code, r²SCAN single point, 9 runs: from 11 s (9 atoms, 200 k-points, light settings) to 47 s (18 atoms, 100 k-points, spin-polarised, light settings) on 4 vCPUs (AMD EPYC), summing to 3.4 min.", "Our DFT code, r²SCAN single point, 2 runs (18 atoms, 100 k-points, spin-polarised, light settings): 21 to 23 s each on 16 vCPUs (AMD EPYC).", "Our DFT code, r²SCAN relaxation, 2 runs (9 atoms, 243 k-points, spin-polarised, 7 steps): 18 to 25 s each on 16 vCPUs (AMD EPYC).", "Our DFT code, r²SCAN single point with band energies (9 atoms, 243 k-points, bands at 119 k-points): 13 s on 16 vCPUs (AMD EPYC).", "Our DFT code, r²SCAN single point with density of states (9 atoms, 147 k-points, 1,176-point k-mesh for the density of states): 23 s on 4 vCPUs (AMD EPYC).", "Our DFT code, r²SCAN+SOC single point with density of states (9 atoms, 147 k-points, 1,176-point k-mesh for the density of states): 18 s on 16 vCPUs (AMD EPYC).", "Together these used 48 vCPU-minutes."]}}